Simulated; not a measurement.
{"formula": "LaIrCuAl5", "space_group": "Imm2", "property": "optical response and colour of a metal", "method": {"name": "r²SCAN", "program": "dft", "known_error": "In our tests on 21 metals, its reflectance near 633 nm missed the measured one by 4 percentage points in the median, but by 19 to 28 in copper, TiN and AuAl₂, and in an earlier test by 38 in VN."}, "notes": ["The spectrum is that of independent particles, without local fields or spin–orbit coupling. The free electrons' damping isn't calculated, but taken as 0.1 eV. The transitions between bands are smeared by 0.1 eV, and their lifetimes, which would smooth peaks and dips, are left out.", "A reflectance is a flat surface's at normal incidence, and the colour is that of its mirror reflection in daylight. They and ε are means over polarisations. The film is free-standing and has that mean ε, and the sunlight is AM1.5G. The sphere is far smaller than the wavelength, and a value for a range is a mean over photon energy.", "r²SCAN misplaces the f levels of La, so the transitions from or to them are unreliable.", "The lowest plasmon is taken as the first energy at which ε₁ rises through zero with an ε₂ under 2, or under 5 if that zero is sharp. The strongest peak of energy loss can lie far higher. Over 8 eV ε₁ often grazes zero, so the plasmon can be many eV wide, and another zero could have counted. Its energy hasn't been tested against measurement."], "structure": {"cell": {"a": 4.076, "b": 7.175, "c": 9.867}, "sites": [["La", "2a", 0, 0, 0], ["Ir", "2b", 0, 0.5, 0.2294], ["Cu", "2b", 0, 0.5, 0.7503], ["Al", "2b", 0, 0.5, 0.9878], ["Al", "4d", 0, 0.1867, 0.6525], ["Al", "4d", 0, 0.1897, 0.3407]], "relaxed_in": "r²SCAN", "starting_structure": "a calculated one from the Open Quantum Materials Database"}, "values": {"unscreened_plasma_energy_of_free_electrons_eV": 4.48, "least_unscreened_plasma_energy_over_polarisations_eV": 4.05, "polarisation_of_plasmon_and_onset": "along a", "lowest_plasmon_eV": 14.98, "interband_onset_eV": null, "reflectance_percent": {"450 nm": 57, "550 nm": 59, "633 nm": 57, "650 nm": 57}, "permittivity_at_633_nm": {"ε1": -0.32, "ε2": 25}, "interband_ε2": {"0.5 eV": 53, "0.75 eV": 42, "1 eV": 38, "1.25 eV": 25, "1.5 eV": 25, "2 eV": 24, "3 eV": 13, "5 eV": 8.6}, "plasmonic_quality_−ε1/ε2_at_633_nm": 0.01, "colour_CIELAB": {"L*": 81, "a*": -1, "b*": 1, "C*": 2}, "sunlight_absorbed_by_an_opaque_piece_percent": 40, "daylight_through_a_10_nm_film_percent": 19, "width_of_hyperbolic_range_eV": 0.0, "absorption_of_a_small_sphere_in_water_um2_per_um3": {"400 to 700 nm": 15, "700 to 1350 nm": 5.2}, "mean_interband_ε2_from_800_to_2500_nm": 35}, "ground_state": {"method": "r²SCAN", "program": "dft", "energy_above_hull_meV_per_atom": 25, "magnetic_order": "none"}, "notes_on_the_results": {"notes": ["The free electrons' plasma energy is 4.48 eV (4.8 along a, 4.1 along b and 4.5 along c). The plasmon is given for light polarised along a, where the crystal conducts best. That polarisation's ε₁ first rises through zero at 1.67 eV, but with an ε₂ of 23 that is too damped to count as a plasmon. The lowest zero that is sharp, or has little loss, is the plasmon at 14.98 eV.", "For light polarised along a, the ε₂ of the transitions between bands is already over 1 at 0.3 eV, the lowest energy that is looked at, so no onset is given. A clear window, in which it stays under 1 just above the plasmon, is looked for only where the plasmon lies under 5 eV.", "At 633 nm, by axis, ε is −1.5 + 26i along a, −0.16 + 27i along b and 0.70 + 21i along c. Depending on the polarisation, it reflects 59% along a, 59% along b and 54% along c, a contrast of 5 points.", "The absorption of a small sphere of it in water has no strong, clear peak between 0.5 and 5 eV, but rises to 63 μm² per μm³ by 5 eV. The sphere's plasmon needs ε₁ near −3.5 and a small ε₂.", "From 1.19 eV to 1.78 eV, ε₁ is negative for one polarisation and positive for another, and that is the widest of several such stretches. But to count as hyperbolic it has to be larger in size than ε₂ in both, and no such range is 0.05 eV wide. Within that stretch it comes nearest at 1.36 eV, where ε is −6.3 + 26i along a, 6.0 + 28i along b and −4.6 + 23i along c."]}, "run_times": {"this_property": ["r²SCAN single point with independent-particle optics (8 atoms, 432 k-points, 216-point k-mesh for the optics, 92 bands, k·p interpolation between the k-points): 83 s on 4 vCPUs (AMD EPYC)."]}}